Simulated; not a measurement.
{"formula": "Gd2Mo3O12", "space_group": "P-42_1m", "property": "a calculation that gave no result", "of": {"calculation": "a search for hops in a learned potential", "settings": {"ion": "O", "by": "vacancy"}}, "method": {"name": "a search for hops in a learned potential, for the crystal as relaxed in r²SCAN", "program": "UPET 0.3.1, and the DFT code"}, "notes": ["The remaining notes are on the crystal's structure and ground state.", "A real form can lie above another if it is made at high pressure or temperature. DFT can also misrank two forms, as r²SCAN puts rutile above anatase, and hcp Co above bcc.", "In a wide-gap oxide of Ti, V, Nb, Ta, Mo or W, the gap in r²SCAN is typically 0 to 15% below the measured edge of absorption, by our tests.", "r²SCAN can choose the wrong magnetic order, or give one to a crystal that really has none."], "caution": "The crystal's structure or ground state is in some doubt; see the notes after the results.", "structure": {"cell": {"a": 7.437, "c": 10.67}, "sites": [["Gd", "4e", 0.1875, 0.6875, 0.2615], ["Mo", "2a", 0, 0, 0], ["Mo", "4e", 0.2076, 0.7076, 0.6445], ["O", "4e", 0.1952, 0.6952, 0.4807], ["O", "4e", 0.3726, 0.8726, 0.6899], ["O", "8f", 0.0019, 0.2255, 0.7038], ["O", "8f", 0.0404, 0.8113, 0.0958]], "relaxed_in": "r²SCAN", "starting_structure": "a calculated one from the Materials Project"}, "ground_state": {"method": "r²SCAN", "program": "dft", "energy_above_hull_meV_per_atom": 10, "magnetic_order": "antiferromagnetic", "kind_of_order_is_decided_in_this_method": false}, "notes_on_the_results": {"notes": ["No barrier is given for O by vacancies, since the search in the learned potential failed to reach the saddle of a hop that may decide the barrier. So DFT had no sound path to calculate. The search ran in the learned potential PET-OMat, in a supercell of 68 atoms that repeats every 10.5 Å, with the crystal's lattice held. The vacancy and its saddles were then relaxed again in a cell of 272 atoms (18.3 Å), whose energies are given. The potential has no notion of charge. In PET-OMat the perfect supercell is slightly unstable: relaxed from small random shifts, its atoms end up to 0.28 Å from their sites, and its energy falls by 0.5 meV per atom, or 0.03 eV in all. The hops are those of the distorted supercell, with one of each kind standing for the rest. The vacancy is lowest at O4 (1 atom of Mo has moved 1.1 Å). It is 0.02 eV higher at O1 (1 atom of Mo has moved 1.4 Å); 0.15 eV higher when spread out, with 2 O atoms off their sites in place of 3, whose sites span 7.61 Å (1 atom of Mo has moved 1.2 Å); 0.90 eV higher at O3; and 1.29 eV higher at O2. Energies are counted from the vacancy's lowest form. The vacancy's lowest hops are one from O4 to O4, of 2.88 Å, with its saddle at 0.27 eV (0.79 in the smaller cell); one from O4 to O3, of 2.90 Å along ⟨111⟩, at 0.90 eV; one from O1 to O3, of 3.00 Å, at 1.06 eV; one from O1 to O3, of 2.86 Å, at 1.12 eV in the smaller cell; one from O3 to O3, of 2.91 Å along ⟨110⟩, at 1.17 eV in the smaller cell. A saddle that is given only for the smaller cell couldn't be followed into the larger. Of 40 candidate hops, 11 were followed to a saddle. As the potential relaxes them, without DFT, the hops that it followed to a saddle cross the crystal in the ab plane at 1.06 eV, which is at best an upper limit. That figure doesn't count as a value. Halfway along, and roughly relaxed by the potential in the smaller cell, 2 hops whose saddles weren't reached lie at 0.67 eV and 0.68 eV. The search broke down there, so that is no result. One of their bands had its highest image at 5.05 eV when given up, which is no result either. Every barrier, place, length and energy here, but the perfect crystal's, comes from structures that the learned potential relaxed and DFT didn't. Fixed settings of the search for hops, unless a run says otherwise: BFGS relaxes the defect's forms to 0.015 eV/Å or for 150 steps, whichever comes first. Each hop is first relaxed halfway along, in up to 5 of the roomiest ways past the atoms in between. Only hops that may bear on a barrier, and a few more, get a band, by one of those ways. Another way gets one only if its middle lies below that band's top, so a lower way can be missed. A band starts with 5 to 9 images between its ends, and has springs of 1 eV/Å² and the improved tangent. FIRE moves it to 0.3 eV/Å or for 25 steps, and then, with its top image climbing and looser limits for the others, to 0.04 eV/Å or for 80 steps. A band that passes a resting place is split there. A top image that hasn't settled is then moved on its own, by BFGS. A hop is given up if its ends relax to other places, if over 0.12 eV/Å is left on its top image, or if an atom jumps over 2.2 Å between images. In a larger cell BFGS relaxes each form and saddle to 0.01 eV/Å or for 110 steps, with a saddle kept from moving along its band. Any band still running 120 minutes into the search is stopped, and so is any relaxation at 180 minutes. Within one search, any second potential only recalculates the energies, with no atom moved, and its figures aren't given here.", "The remaining notes are on the crystal's structure and ground state.", "The crystal lies 10 meV per atom above another structure of this formula, a measured one (COD 4002087) in space group C2/c.", "The magnetic order is undecided, since the lowest states are too close to rank with confidence."]}, "run_times": {"this_calculation": ["The learned potential PET-OMat, relaxations and nudged elastic bands for a vacancy's hops, then single points of the smaller cell in MACE-MPA-0 (67 atoms, at least 11 paths, minima and saddles relaxed again with 271 atoms): 58 min on 16 vCPUs (AMD EPYC)."]}}